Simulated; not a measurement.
{"formula": "Cu3Au4", "space_group": "C2/m", "property": "orbital make-up of the electronic states", "method": {"name": "r²SCAN, with Löwdin's projections of the states", "program": "our DFT code", "known_error": "In our tests on 61 crystals, our DFT code and VASP agreed within 0.05 eV on a centre and 1 point on a share nine times in ten, but another choice of orbitals often changes a share by 10 to 60% of itself, and typically moves a centre by 0.1 eV, or by 0.3 for an early metal's d and 0.7 for a metal's p."}, "notes": ["Our DFT code projects the states on free atoms' orbitals, made orthogonal by Löwdin's method, and our own script averages over energy, so counts and shares are approximate.", "A shell's centre is the mean energy of the middle 80% of its filled states, over all its element's atoms, and its marks are the means around their 10% and 90% points. Its count includes its share of the bonds, so a formally empty shell has one too.", "Energies are from the Fermi level, and states are counted down to −12 eV. A shell may have gaps between its marks, so its centre is a mean and needn't be a level. Weight in a distant band can pull a mark far out, and the centre too.", "Densities of states are of both spins, and are converged to about 5%, except beside narrow peaks and in dips. Those at the Fermi level are averaged over about 0.1 eV, so beside a steep edge they take in its tail.", "These states are calculated without spin–orbit coupling, which would split Au 5d."], "caution": "Some of these results are doubtful; see the notes after them.", "structure": {"cell": {"a": 7.116, "b": 4.721, "c": 7.305, "beta": 118.73}, "sites": [["Cu", "2a", 0, 0, 0], ["Cu", "4i", 0.1422, 0, 0.435], ["Au", "4i", 0.2771, 0, 0.8571], ["Au", "4i", 0.434, 0, 0.2951]], "relaxed_in": "r²SCAN", "starting_structure": "a calculated one from the Alexandria database"}, "values": {"filled_shells": {"Cu 3d": {"electrons_per_atom": 9.8, "centre_eV": -2.45, "lower_mark_eV": -4.1, "upper_mark_eV": -1.7}, "Au 5d": {"electrons_per_atom": 9.8, "centre_eV": -4.69, "lower_mark_eV": -6.5, "upper_mark_eV": -2.4}}, "states_at_the_fermi_level_per_eV_per_atom": 0.28, "mean_states_per_eV_per_atom_in_ranges_from_the_fermi_level": {"−1.5 to 0 eV": 0.31, "−0.3 to 0 eV": 0.28, "0 to 0.3 eV": 0.28, "0 to 1.5 eV": 0.27}, "shares_at_the_fermi_level_percent": {"Au 5d": 17, "Cu 3d": 15, "the rest": 68}, "states_at_the_fermi_level_per_eV_per_atom_of_its_element": {"Cu 3d": 0.099, "Au 5d": 0.08}}, "ground_state": {"method": "r²SCAN", "program": "our DFT code", "energy_above_hull_meV_per_atom": 78, "magnetic_order": "none"}, "notes_on_the_results": {"notes": ["Within 1.5 eV of the Fermi level the density of states, per eV and atom and averaged over about 0.1 eV, is highest (0.80) at the lower end of that range. Within 1.5 eV of the Fermi level it is lowest (0.24) at the upper end of that range.", "The rest of the states lies in shells that aren't named, such as most elements' outer s, or in no orbital, as between the atoms. At the Fermi level it is so large that the named shells are a poor description. Most metals' empty p shells aren't projected on, so their neighbours' counts and shares take in part of that weight.", "The remaining notes are on the crystal's structure and ground state.", "Another structure of this formula, one from Alexandria in space group I4/mmm, lies 55 meV per atom below the crystal."]}, "run_times": {"this_property": ["Our DFT code, r²SCAN single point with density of states (7 atoms, 10×10×10 k-mesh, 18×18×18 k-mesh for the density of states): 1.7 min on 16 vCPUs (Intel Xeon)."]}}